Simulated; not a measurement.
{"material": "amorphous Y₂O₃", "defect": "interstitial Al", "method": "These results are calculated by density functional theory, in the hybrid HSE06 unless a key names another functional. The film is modelled by 6 periodic cells, with no surface, which were chosen from 12 for a low energy and a wide gap. First the learned potential PET-MAD-S 1.6 quenched them from the melt at about 600 K/ps, with springs to keep hot anions from pairing. r²SCAN then aged each by keeping whichever of over 100 local disturbances lowered it, and r²SCAN+rVV10 relaxed it to zero stress. Plain r²SCAN then relaxed its atoms once more. Each site is a random hollow of a cell. The film only relaxes about the defect, and isn't melted or annealed with it, so an impurity that was there during growth may be bonded otherwise. The search can move the defect by a bond or more, and to another place at each charge. Our plane-wave PAW DFT code relaxed each charge at fixed volume and spin, first in r²SCAN (500 eV) from distorted starts and from the neighbouring charges' structures, and then in HSE06 (450 eV) from the best of those, at the k-point (¼, ¼, ¼), with Γ too for the band edges. Spin–orbit coupling and zero-point motion are left out. Charged cells have Kumagai and Oba's correction, and vertical levels that of Gake et al., both in our own code, with the film's dielectric constants from perturbation theory in r²SCAN, at Γ in one to three of its cells.", "known_error": "In our tests, mostly on vacancies, H and main-group guests in oxides and nitrides, a site's thermodynamic level in HSE06 moved by 0.05 eV in VASP at the same structures (root mean square), by 0.2 in a cell four times as large, and by 0.2 with 60% more starts, which moved a mean of six sites by 0.1. Most hardly moved, and a few by 1 eV or more. Those starts moved HSE06's vertical levels by 0.4 eV, and formation energies in both HSE06 and r²SCAN by 0.2, apart from two sites in Si₃N₄. Where we compared them, HSE06's gaps of such cells lay from about 1.5 eV under measured ones (SiO₂ and AlN) to about 1 over (Nb₂O₅), so whether a level near an edge is in a real film's gap isn't settled.", "check_against_measurements": "In HSE06, eleven vertical levels in amorphous oxides were 0.9 eV from measured absorption, photoemission and detrapping energies (root mean square), which misses our bar of 0.6, though an absorption also has the attraction that these leave out. The error in a change was 1.2 eV, against 2.1 for predicting none. HSE06's thermodynamic levels in two silicate glasses failed against redox potentials in melts: under 80% of pairs were in order, and changes were worse than predicting none. A melt compensates each charge and these cells don't, and the errors follow the defect's charge, by about 1 eV for each unit.", "definitions": "A level is the Fermi level at which two relaxed charges are equal in energy, whatever barrier lies between them. A vertical level keeps the atoms of its first charge, and has no attraction between electron and hole. Each method's edges are its own highest filled and lowest empty levels of the same cell with nothing added. They can be tail states, and they and the film's own traps can lie on the miscoordinated atoms that a fast quench leaves. U is the level at which a charge gains an electron less that at which it loses one. It is given only at sites where every carrier is on or beside the defect, and the spin on the Al changes in both steps with no bond between anions made or broken, so its mean needn't be the difference of the mean levels. A carrier counts as spread if under about half of it lies in a sphere of 15 atoms' volume. So small a cell can't hold a shallow, hydrogen-like state. A state with no unpaired electron is spin-restricted. Each method has its own state of each charge, which is the lowest that it found, except that one with a spread carrier has to be 0.7 eV lower to count, and one with a carrier trapped elsewhere 0.5 eV. Charges that weren't tried can be lower, as the film itself can trap further carriers. A bond is any contact within 0.45 Å of the covalent radii's sum that no third atom bridges at over 80°. Formation energies have the Fermi level at the method's own valence edge, and exchange atoms with fcc Al. They leave out what the glass itself gained, where undoing the defect shows a gain. If the Al held all the change, its formal valence would be the charge. An atom's spin or share is that in its Voronoi cell.", "charges_tried": ["+3", "+2", "+1"], "site": "3 of 6", "place_angstrom": [7.09, 1.73, 6.64], "the_host_cells_atoms_by_number_of_bonds_in_r2scan": {"O": {"3": 8, "4": 50, "5": 5}, "Y": {"5": 8, "6": 29, "7": 5}}, "structure_before_relaxing_made_from_the_r2scan_host": {"lattice_angstrom": [[11.461, 0.265, 0.094], [0.265, 11.883, 0.125], [0.094, 0.125, 11.383]], "positions_angstrom": {"O1": [6.71, 1.31, 3.44], "O2": [4.58, 6.41, 10.09], "O3": [4.72, 5.18, 1.33], "O4": [3.62, 2.58, 8.12], "O5": [1.41, 2.02, 0.9], "O6": [9.84, 6.15, 3.15], "O7": [6.94, 0.76, 10.71], "O8": [3.59, 11.79, 5.67], "O9": [6.37, 10.37, 5.08], "O10": [2.15, 11.18, 8.25], "O11": [0.48, 10.54, 5.51], "O12": [2.15, 4.86, 11.24], "O13": [4.15, 1.92, 2.2], "O14": [1.6, 4.61, 2.91], "O15": [4.21, 11.12, 2.87], "O16": [2.88, 2.6, 5.21], "O17": [5.67, 2.54, 5.7], "O18": [8.7, 9.06, 3.64], "O19": [7.42, 6.36, 9.62], "O20": [11.04, 9.71, 8.73], "O21": [11.28, 8.02, 6.42], "O22": [7.31, 3.06, 0.83], "O23": [10.63, 5.05, 0.71], "O24": [3.86, 7.91, 2.62], "O25": [1.41, 9.98, 10.68], "O26": [9.98, 2.4, 0.68], "O27": [8.78, 3.75, 6.61], "O28": [8.49, 0.6, 5.7], "O29": [8.32, 6.71, 6.5], "O30": [1.1, 4.23, 8.65], "O31": [-0.27, 1.74, 9.38], "O32": [0.36, 8.18, 3.08], "O33": [2.91, 9.12, 5.62], "O34": [4.68, 5.31, 4.42], "O35": [1.42, 7.47, 0.61], "O36": [7.16, 11.08, 1.8], "O37": [1.02, 0.93, 3.74], "O38": [6.87, 3.22, 9.31], "O39": [7.2, 8.75, 0.53], "O40": [5.21, 5.1, 7.82], "O41": [10.17, 2.69, 3.69], "O42": [10.24, 11.42, 3.48], "O43": [10.7, 6.84, 9.01], "O44": [4.76, 9.11, 8.6], "O45": [5.89, 11.78, 7.91], "O46": [9.0, 0.25, 9.08], "O47": [8.81, 9.64, 6.3], "O48": [10.35, 11.24, 0.39], "O49": [10.15, 7.96, 0.41], "O50": [6.57, 7.58, 3.22], "O51": [7.8, 4.4, 3.88], "O52": [0.31, 1.78, 6.39], "O53": [4.58, 9.03, 11.45], "O54": [4.51, 3.21, 10.85], "O55": [9.44, 4.22, 9.52], "O56": [1.48, 11.01, 1.97], "O57": [2.05, 7.65, 8.48], "O58": [11.37, 4.82, 5.98], "O59": [4.24, 12.1, 10.81], "O60": [2.87, 5.96, 6.44], "O61": [7.75, 5.72, 1.06], "O62": [5.25, 7.91, 6.1], "O63": [7.92, 9.5, 9.15], "Y64": [11.04, 1.03, 2.0], "Y65": [9.46, 8.31, 7.87], "Y66": [5.46, 9.4, 2.04], "Y67": [8.03, 11.24, 3.84], "Y68": [7.23, 8.31, 5.23], "Y69": [8.01, 11.31, 7.62], "Y70": [7.66, 2.53, 5.04], "Y71": [4.81, 10.2, 6.58], "Y72": [10.77, 3.45, 7.81], "Y73": [10.59, 9.27, 4.7], "Y74": [9.08, 3.98, 2.0], "Y75": [9.42, 5.37, 5.15], "Y76": [1.3, 9.39, 7.14], "Y77": [3.5, 6.97, 0.63], "Y78": [10.61, 0.78, 5.13], "Y79": [6.14, 5.49, 2.93], "Y80": [0.55, 7.94, 10.06], "Y81": [7.42, 4.87, 7.98], "Y82": [0.34, 3.37, 10.84], "Y83": [11.73, 9.68, 1.36], "Y84": [3.05, 3.69, 1.46], "Y85": [4.22, 4.07, 6.13], "Y86": [2.85, 0.4, 1.17], "Y87": [11.43, 11.69, 9.73], "Y88": [4.18, 7.09, 7.9], "Y89": [8.35, 10.78, 11.15], "Y90": [3.31, 4.37, 9.44], "Y91": [0.86, 6.01, 7.26], "Y92": [8.53, 7.68, 1.98], "Y93": [6.23, 4.71, 11.03], "Y94": [2.33, 1.22, 7.0], "Y95": [0.31, 6.13, 2.0], "Y96": [6.3, 8.26, 10.08], "Y97": [3.45, 10.3, 9.93], "Y98": [6.14, 1.29, 1.32], "Y99": [5.28, 1.55, 9.31], "Y100": [0.92, 3.1, 4.39], "Y101": [3.65, 7.23, 4.65], "Y102": [4.55, 1.22, 4.29], "Y103": [9.39, 6.13, 10.63], "Y104": [8.68, 2.21, 10.31], "Y105": [2.3, 10.75, 4.1], "Al106": [7.09, 1.73, 6.64]}}, "gap_in_hse06_ev": 5.29, "gap_in_r2scan_ev": 4.3, "levels": [{"charges": "+3/+2", "above_valence_edge_in_hse06_ev": 4.37, "below_conduction_edge_in_hse06_ev": 0.92, "above_valence_edge_in_r2scan_ev": 3.96, "notes_on_hse06": ["Here a carrier lies mainly on the film's atoms beyond the defect's first neighbours at charge +2, in a trap that the film has anyway or that the defect made."]}, {"charges": "+2/+1", "above_valence_edge_in_hse06_ev": 4.32, "below_conduction_edge_in_hse06_ev": 0.97, "above_valence_edge_in_r2scan_ev": 3.23, "notes_on_hse06": ["Here a carrier lies mainly on the film's atoms beyond the defect's first neighbours at charge +2, in a trap that the film has anyway or that the defect made."]}, {"charges": "+3/+1", "above_valence_edge_in_hse06_ev": 4.35, "below_conduction_edge_in_hse06_ev": 0.95, "above_valence_edge_in_r2scan_ev": 3.59}], "vertical_levels": [{"from_charge": "+1", "to_charge": "+2", "above_valence_edge_in_hse06_ev": 1.85, "below_conduction_edge_in_hse06_ev": 3.44}], "gained_by_the_glass_itself_in_r2scan_ev": 0.4, "states_in_hse06": [{"charge": "+3", "unpaired_electrons": 0, "lowest_of_the_charges_tried_at_fermi_levels": "below 4.35 eV", "formation_energy_in_r2scan_ev": -9.12, "correction_included_in_hse06_ev": 0.96, "bonds_of_the_added_Al": "O at 1.75, O at 1.77, O at 1.80, O at 1.82 Å", "unpaired_electrons_tried_in_either_method": [0], "starts": {"HSE06": 2, "r²SCAN": 12}, "largest_force_ev_per_angstrom": 0.013, "relaxed_positions_of_atoms_that_moved_over_0.15_angstrom": {"O6": [10.14, 6.88, 3.41], "O9": [6.48, 10.39, 5.24], "O11": [0.31, 10.42, 5.42], "O14": [1.73, 4.68, 2.95], "O15": [4.07, 11.01, 2.87], "O17": [5.98, 2.56, 5.77], "O18": [9.61, 9.71, 2.87], "O21": [11.41, 7.91, 6.44], "O22": [7.32, 3.14, 0.62], "O24": [4.33, 7.6, 2.64], "O27": [8.8, 3.78, 6.41], "O28": [8.29, 0.99, 6.27], "O31": [-0.49, 1.76, 9.39], "O32": [1.1, 8.6, 3.29], "O34": [4.78, 5.43, 4.49], "O37": [0.68, 0.99, 3.86], "O38": [7.01, 2.67, 8.54], "O41": [10.25, 3.61, 3.65], "O42": [9.59, 12.75, 3.73], "O45": [6.22, 12.14, 7.77], "O46": [8.96, 0.03, 9.23], "O47": [8.98, 9.56, 6.03], "O48": [10.34, 11.39, 0.49], "O50": [6.97, 7.99, 3.3], "O51": [7.74, 4.61, 3.68], "O54": [4.69, 3.23, 10.77], "O55": [9.2, 4.26, 9.39], "O56": [1.3, 11.15, 2.01], "O59": [4.1, 12.0, 10.77], "O61": [7.78, 5.91, 1.04], "O63": [7.91, 9.25, 8.89], "Y64": [10.93, 1.13, 2.02], "Y65": [9.58, 8.19, 7.75], "Y68": [7.17, 8.26, 5.41], "Y69": [8.15, 11.03, 7.67], "Y70": [7.99, 2.59, 4.57], "Y73": [10.77, 8.84, 4.57], "Y74": [8.99, 4.11, 1.81], "Y75": [9.54, 5.35, 5.0], "Y78": [10.58, 0.69, 5.37], "Y79": [6.07, 5.91, 2.93], "Y89": [8.39, 10.86, 11.28], "Y92": [8.67, 7.91, 1.9], "Y93": [6.2, 4.89, 11.08], "Y97": [3.34, 10.18, 9.93], "Y99": [5.17, 1.45, 9.48], "Y101": [3.46, 7.19, 4.63], "Y105": [2.14, 10.61, 4.04], "Al106": [6.81, 1.72, 7.06]}}, {"charge": "+2", "unpaired_electrons": 1, "carriers": "some trapped elsewhere in the film", "formation_energy_in_r2scan_ev": -5.16, "correction_included_in_hse06_ev": 0.51, "bonds_of_the_added_Al": "O at 1.76, O at 1.78, O at 1.79, O at 1.81 Å", "atoms_with_most_spin": [{"atom": "Y78", "spin": 0.26, "from_the_added_atom_angstrom": 4.3, "bonds": "O at 2.13, O at 2.18, O at 2.20, O at 2.27, O at 2.50 Å"}, {"atom": "Y87", "spin": 0.15, "from_the_added_atom_angstrom": 5.3, "bonds": "O at 2.19, O at 2.24, O at 2.28, O at 2.31, O at 2.41, O at 2.74 Å"}, {"atom": "Y69", "spin": 0.13, "from_the_added_atom_angstrom": 2.9, "bonds": "O at 2.16, O at 2.17, O at 2.27, O at 2.33, O at 2.42 Å"}], "other_minima": [{"uncorrected_energy_over_this_in_hse06_ev": 0.69, "unpaired_electrons": 1}, {"uncorrected_energy_over_this_in_hse06_ev": 1.08, "unpaired_electrons": 1, "carriers": "on or beside the defect"}], "unpaired_electrons_tried_in_either_method": [1], "starts": {"HSE06": 3, "r²SCAN": 24}, "largest_force_ev_per_angstrom": 0.026, "relaxed_positions_of_atoms_that_moved_over_0.15_angstrom": {"O6": [10.02, 6.81, 3.4], "O7": [6.9, 0.81, 10.87], "O11": [0.32, 10.33, 5.24], "O12": [2.23, 4.72, 11.27], "O15": [4.09, 11.03, 2.86], "O17": [5.95, 2.54, 5.79], "O18": [9.59, 9.69, 2.82], "O21": [11.37, 7.88, 6.41], "O22": [7.34, 3.16, 0.65], "O24": [4.31, 7.62, 2.66], "O27": [8.8, 3.75, 6.45], "O28": [8.23, 0.96, 6.24], "O31": [-0.5, 1.76, 9.44], "O32": [0.97, 8.19, 3.14], "O36": [7.05, 11.14, 1.92], "O37": [0.75, 0.94, 3.9], "O38": [7.01, 2.62, 8.54], "O39": [7.22, 8.88, 0.43], "O41": [10.2, 3.54, 3.71], "O42": [9.62, 12.69, 3.8], "O45": [6.25, 12.08, 7.81], "O46": [8.89, -0.01, 9.41], "O47": [8.95, 9.53, 5.93], "O48": [10.39, 11.42, 0.57], "O50": [6.95, 7.98, 3.31], "O51": [7.71, 4.59, 3.71], "O54": [4.74, 3.2, 10.78], "O55": [9.18, 4.23, 9.42], "O56": [1.34, 11.07, 2.04], "O59": [4.06, 11.98, 10.77], "O61": [7.76, 5.91, 1.05], "O63": [7.81, 9.14, 8.67], "Y65": [9.53, 8.11, 7.69], "Y68": [7.11, 8.26, 5.43], "Y69": [8.33, 11.03, 7.72], "Y70": [8.04, 2.56, 4.6], "Y73": [10.73, 8.79, 4.52], "Y74": [9.01, 4.13, 1.85], "Y75": [9.51, 5.34, 5.03], "Y76": [1.16, 9.42, 7.08], "Y78": [10.59, 0.61, 5.48], "Y79": [6.07, 5.91, 2.95], "Y89": [8.42, 10.92, 11.48], "Y92": [8.64, 7.88, 1.89], "Y93": [6.2, 4.89, 11.1], "Y97": [3.3, 10.16, 9.92], "Y98": [6.16, 1.46, 1.39], "Y99": [5.19, 1.4, 9.51], "Y101": [3.4, 7.2, 4.62], "Al106": [6.78, 1.67, 7.06]}}, {"charge": "+1", "unpaired_electrons": 0, "carriers": "on or beside the defect", "lowest_of_the_charges_tried_at_fermi_levels": "above 4.35 eV", "formation_energy_in_r2scan_ev": -1.93, "correction_included_in_hse06_ev": 0.2, "bonds_of_the_added_Al": "O at 1.75, O at 1.81, O at 1.93, Y at 3.07, Y at 3.52 Å", "other_minima": [{"uncorrected_energy_over_this_in_hse06_ev": 0.18, "unpaired_electrons": 0}, {"uncorrected_energy_over_this_in_hse06_ev": 0.34, "unpaired_electrons": 0, "carriers": "some trapped elsewhere in the film"}], "unpaired_electrons_tried_in_either_method": [0, 2], "starts": {"HSE06": 3, "r²SCAN": 45}, "largest_force_ev_per_angstrom": 0.031, "relaxed_positions_of_atoms_that_moved_over_0.15_angstrom": {"O1": [6.48, 1.33, 3.87], "O2": [4.65, 6.61, 10.17], "O3": [4.59, 5.38, 1.39], "O4": [3.98, 2.28, 8.04], "O6": [9.99, 6.66, 3.48], "O7": [7.09, 1.02, 11.09], "O8": [3.11, 11.42, 5.44], "O9": [6.07, 10.09, 4.71], "O11": [0.34, 10.23, 5.22], "O15": [4.05, 11.1, 2.81], "O17": [6.14, 2.97, 6.46], "O21": [11.2, 7.86, 6.46], "O22": [6.92, 3.5, 1.51], "O23": [10.62, 5.09, 0.87], "O24": [3.64, 8.25, 2.8], "O26": [9.75, 2.46, 0.77], "O27": [8.88, 3.76, 6.79], "O28": [8.62, 0.61, 5.84], "O30": [1.25, 4.1, 8.6], "O32": [0.63, 8.37, 3.07], "O33": [2.85, 8.79, 5.67], "O34": [4.72, 5.12, 4.4], "O36": [7.09, 11.2, 2.02], "O37": [0.75, 1.15, 3.56], "O38": [7.0, 3.44, 9.63], "O39": [7.21, 8.9, 0.59], "O40": [5.0, 5.08, 7.98], "O41": [10.11, 3.3, 3.97], "O42": [9.89, 12.01, 3.37], "O44": [4.81, 9.24, 8.49], "O45": [6.55, 12.46, 8.28], "O46": [9.05, 0.23, 9.3], "O47": [8.64, 9.55, 6.29], "O51": [7.82, 4.53, 4.06], "O54": [4.51, 3.37, 10.92], "O55": [9.77, 4.21, 9.67], "O58": [11.48, 4.77, 6.09], "Y64": [10.99, 1.01, 1.85], "Y65": [9.35, 8.19, 7.87], "Y66": [5.54, 9.52, 2.22], "Y67": [7.97, 11.25, 4.08], "Y68": [7.2, 8.16, 5.17], "Y69": [8.27, 11.28, 7.78], "Y70": [7.85, 2.58, 5.16], "Y71": [4.63, 10.01, 6.32], "Y73": [10.53, 8.78, 4.62], "Y75": [9.54, 5.31, 5.22], "Y76": [1.19, 9.37, 7.03], "Y77": [3.54, 7.18, 0.71], "Y78": [10.74, 0.6, 5.04], "Y79": [6.19, 5.29, 2.89], "Y81": [7.25, 4.79, 7.91], "Y89": [8.35, 10.93, 11.34], "Y93": [6.19, 4.93, 11.09], "Y94": [2.36, 1.03, 6.91], "Y98": [6.23, 1.48, 1.71], "Y99": [5.4, 1.66, 9.84], "Y101": [3.75, 7.04, 4.62], "Y102": [4.18, 0.87, 4.17], "Y104": [8.82, 2.25, 10.26], "Y105": [2.27, 10.01, 3.77], "Al106": [5.33, 1.43, 6.97]}}]}